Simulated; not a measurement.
{"formula": "Rb4PdSi2O7", "space_group": "P-1", "property": "Bader charges", "method": {"name": "r²SCAN, with Bader's analysis of the density", "program": "our DFT code", "known_error": "In our tests on over 100 crystals, our DFT code's and VASP's mean charges of an element differed by 0.01 e in the median, and by about 0.3 e at most, in perchlorates, where our DFT code's match a calculation with all the electrons."}, "notes": ["Sites are numbered by element in the order of the structure's list, and are given only where an element's atoms differ by 0.05 e or more.", "A Bader charge is not an oxidation state: in a salt it's usually smaller, and in an alloy it also counts how the atoms share the space.", "Our own script averages the atoms' charges, and gives any maximum of the density on a bond between two like atoms of a non-metal or metalloid to those atoms.", "The remaining notes are on the crystal's structure and ground state.", "In our tests on compounds of Rh, Ir, Pd, Pt or Au with oxygen or a halogen, the gap in r²SCAN was typically 30 to 50% narrower than HSE06's, which may itself be too wide."], "values": {"mean_charges_e": {"Rb": 0.87, "Pd": 0.74, "Si": 3.29, "O": -1.54}, "charges_of_unlike_sites_e": {"O1": -1.72, "O2": -1.45, "O3": -1.64, "O4": -1.45}, "mean_basin_volumes_Å3": {"Rb": 26.4, "Pd": 22.3, "Si": 2.9, "O": 17.5}}, "structure": {"cell": {"a": 6.245, "b": 7.184, "c": 7.205, "alpha": 114.52, "beta": 107.76, "gamma": 99.19}, "sites": [["Rb", "2i", 0.1763, 0.783, 0.4162], ["Rb", "2i", 0.439, 0.7255, 0.957], ["Pd", "1a", 0, 0, 0], ["Si", "2i", 0.2884, 0.2808, 0.4275], ["O", "1h", 0.5, 0.5, 0.5], ["O", "2i", 0.0292, 0.2755, 0.2715], ["O", "2i", 0.3026, 0.2688, 0.6463], ["O", "2i", 0.3256, 0.0711, 0.2416]], "relaxed_in": "r²SCAN", "starting_structure": "a calculated one from the Open Quantum Materials Database"}, "ground_state": {"method": "r²SCAN", "program": "our DFT code", "energy_above_hull_meV_per_atom": 0, "magnetic_order": "none"}, "notes_on_the_results": {"notes": ["The basins leave out 3% of the cell, where the density is under 0.001 electrons per bohr³."]}, "run_times": {"this_property": ["Our DFT code, r²SCAN single point with Bader charges (14 atoms, 150 k-points): 6 s on 16 vCPUs (AMD EPYC)."]}}